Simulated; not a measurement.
{"defect": "H in place of O", "place": "2.0 Å from the electrode's outer plane at interface 1", "stack": "monoclinic ZrO₂(010) between TiN(001) electrodes with 5.5 more O per nm²", "series": ["H in place of O, in a stack of monoclinic ZrO₂(010) between TiN(001) electrodes with 5.5 more O per nm², by its depth", "Impurities in place of O at interface 1, in a stack of monoclinic ZrO₂(010) between TiN(001) electrodes with 5.5 more O per nm², by the element", "H in place of O at the interface, for monoclinic ZrO₂ between electrodes, by the electrode"], "model": "The clean cell has 300 atoms and an area of 108 Å², with sides of 10.7 and 10.8 Å. It repeats the electrode and the oxide with no vacuum, so it's a shorted capacitor with two interfaces, whose outer planes of metal are 22.0 Å apart. The electrode is 5 atomic planes of rock-salt TiN(001). It's strained by +3.3% and −2.3% in the plane, to fit the oxide, which has r²SCAN's lattice. The oxide has 6 O atoms beyond its formula for each interface. From interface 1 to 2, its planes of 8 cations have 14, 16, 16, 16, 16, 16, 16 and 14 O atoms before, between and after them. The learned potential PET-MAD annealed its faces from 2200 K, with springs that kept the electrode whole and the layers from mixing. r²SCAN took the lowest of 3 such stacks, tried 14 local disturbances on it (none of the last round lowered it by over 0.06 eV), and relaxed its atoms and period. It is one model, and a real interface has many structures.", "method": "Plane-wave PAW DFT, with waves that fade out about a cutoff of 510 eV and end at 561, a shifted 2×2×1 k-mesh and 0.2 eV of Gaussian smearing, extrapolated to none. The meta-GGA r²SCAN relaxed all the atoms. The screened hybrid HSE06, the meta-GGA LAK and the GGA PBEsol are single points on its structures. Each functional's last run had a search for lower electronic states, and a free spin unless a note says otherwise. A hybrid gives the oxide the widest gap of these, and is the least suited to the metal. The learned potential PET-MAD relaxed 25 starts at this site. r²SCAN relaxed 3 of the resulting forms. Before r²SCAN's lowest form was chosen, another learned potential relaxed 64 distortions of the best so far, and r²SCAN relaxed 1 of the new forms that it gave. The lattice is the clean stack's. Every formation energy includes r²SCAN's step to a 4×4×1 mesh, which is +0.20 eV. The oxide's band edges are its bulk's in the same functional, lined up by the potential at its inner atoms. The cell is neutral, so any charge on the defect comes from the electrodes, whose Fermi level sets it. Every value is for this cell's 9.2 × 10¹³ defects per cm², with no correction to a lone defect. Inside the oxide that density favours smaller charges, lowers a positive defect's levels and raises a negative one's. No value has vibrations or temperature.", "known_errors": "Against 10 measured barriers for electrons, in stacks with stoichiometric interfaces, HSE06 was 1.34 eV off on average (42% of their size), mostly too low. That failed our check, as it did no better between like cases than predicting no change. Against 8 measured barriers for electrons, in stacks with oxidised interfaces, HSE06 was 0.80 eV off on average (25% of their size), mostly too low. That failed our check, as it did no better between like cases than predicting no change. A defect's shift of the barrier had the measured sign in 9 of 9 cases in HSE06, as a median over sites, though 7 of those medians were under 0.1 eV. No formation energy or size of a shift was checked. Where this model's barriers differ from a real gate's, a defect inside the oxide can take another charge there, and its energy differs by about its charge times that. In r²SCAN, doubling the cell's area (at one k-point) lowered the formation energies of charged defects inside the oxide by 0.07 to 0.21 eV in HfO₂ (four cases, averaging 3.5% of their mean size) and by 0.4 to 0.5 eV in SiO₂ (three, 23%). It moved two in amorphous Al₂O₃ by −0.1 and +0.7 eV, the second of which had rebuilt the small cell's glass, and two at an interface by up to 0.06 eV. A harder search, from other random starts, agreed within 0.02 eV in 22 of 23 sampled cases, and lowered one O vacancy in a glass by 1.4 eV (23%). Both used only PET-MAD. Further starts from another learned potential lowered 5 of 50 cases by over 0.1 eV, by a median of 0.4 eV (19%) and up to 4.8, and the method says whether this case had those. No search annealed, so a lower form can still be missed, above all in a glass.", "notes": ["In r²SCAN O294 has left its site, 1.6 Å from the electrode's outer plane at interface 1, for a place 1.7 Å away and 1.9 Å from the electrode's outer plane at interface 1. So the values are of the defect together with that rearrangement.", "In r²SCAN the bonding also changed over 5 Å from the defect (O121–Zr131 and Zr131–O147), which is particular to this model, and the bands' shifts include that dipole. Atoms there moved by up to 1.0 Å, so in another cell the energy could differ by half an eV or more."], "conventions": "A formation energy exchanges atoms with H₂ molecules and O₂ molecules. Edges and peaks count from the Fermi level, and the near atoms' places from the defect, with z rising through the oxide from interface 1 to 2. The barrier runs from the Fermi level to the oxide's conduction edge. The bands' shift fades towards a far electrode because the two are shorted. The barrier's shift follows that of the bands back to the nearer interface, and a positive one raises the electrode's effective work function. A peak is one in the density of Kohn–Sham states on the oxide's atoms near the defect, between −5 and +2.8 eV, and isn't a charge transition level. An orbital of both spins that lay wholly on those atoms would count as two states.", "the_site_in_the_clean_stack_in_r²SCAN": [{"atom": "O124", "bonds_angstrom": ["Ti 1.91", "Zr 2.08", "Zr 2.36"], "bader_charge": -1.25}], "electron_barrier_of_the_clean_interface_eV": {"HSE06": 1.68, "LAK": 1.42, "r²SCAN": 1.39, "PBEsol": 1.18}, "agreement_of_the_functionals": {"formation_energy": "the same sign in all, with a spread of 0.82 eV, or 54% of its mean size", "shift_of_the_barrier": "the same sign in all, with a spread of 0.02 eV, or 31% of its mean size"}, "relaxed_structure": {"r²SCAN": {"bonds_angstrom": {"H301": {"O289": 1.02}}, "new_bonds_between_host_atoms_angstrom": {"Ti104–O126": 2.22, "O121–Zr131": 2.23, "O123–Zr136": 2.43, "Zr136–O294": 2.14}, "broken_bonds_angstrom": {"Ti103–O294": 3.7, "Ti118–O289": 2.96, "Ti119–O291": 3.21, "O123–Zr135": 3.14, "Zr131–O147": 3.33, "Zr133–O292": 3.46}, "largest_move_of_a_host_atom_angstrom": {"within 5 Å": 1.73, "beyond": 1.0}, "near_atoms_angstrom": {"H301": [0.0, 0.0, 0.0], "O289": [0.84, 0.59, -0.03], "O291": [-0.93, -1.1, -0.1], "Ti118": [-0.62, -0.94, -2.1], "Zr130": [2.28, -0.43, 1.03], "N106": [-0.31, 1.27, -2.24], "O125": [-2.22, 1.36, -0.2], "Ti105": [1.76, 0.92, -1.79], "O142": [0.91, -1.49, 2.16], "O150": [-0.31, 1.2, 2.58], "N102": [1.44, -1.29, -2.15], "Zr129": [-2.91, -0.47, 0.73], "Zr133": [-1.36, 2.4, 1.36], "Zr136": [-0.77, -2.96, 0.98], "O146": [-1.76, -1.49, 2.36], "O126": [3.15, 1.25, -0.14], "O122": [-0.23, 3.48, -0.13]}}}, "other_minima_without_the_electronic_search": {"r²SCAN": [{"eV_higher": 0.63, "bonded_to": "one N and one Ti"}]}, "electrons": {"HSE06": {"oxide_edges_nearest_the_defect_in_the_clean_stack_eV": {"valence": -3.53, "conduction": 1.68}, "those_edges_as_the_layer_of_defects_shifts_them_eV": {"valence": -3.59, "conduction": 1.62}, "peaks_that_it_adds_in_that_gap": "none found", "bader_electrons_gained_by_the_electrode": 1.58, "bader_charges": {"H301": 0.64, "O289": -1.31}, "their_changes_from_the_clean_stack": {"O289": -0.11}, "spin_on_the_near_atoms_muB": 0.13, "shift_of_the_oxide's_bands_eV_by_distance_from_that_interface": {"5 Å": -0.03, "8 Å": -0.06, "11 Å": -0.05, "15 Å": -0.05, "18 Å": -0.06}}, "LAK": {"oxide_edges_nearest_the_defect_in_the_clean_stack_eV": {"valence": -2.86, "conduction": 1.42}, "those_edges_as_the_layer_of_defects_shifts_them_eV": {"valence": -2.9, "conduction": 1.38}, "peaks_that_it_adds_in_that_gap": "none found", "bader_electrons_gained_by_the_electrode": 1.54, "bader_charges": {"H301": 0.63, "O289": -1.3}, "their_changes_from_the_clean_stack": {"O289": -0.11}, "spin_on_the_near_atoms_muB": 0.0, "shift_of_the_oxide's_bands_eV_by_distance_from_that_interface": {"5 Å": -0.04, "8 Å": -0.07, "11 Å": -0.06, "15 Å": -0.05, "18 Å": -0.05}}, "r²SCAN": {"oxide_edges_nearest_the_defect_in_the_clean_stack_eV": {"valence": -2.76, "conduction": 1.39}, "those_edges_as_the_layer_of_defects_shifts_them_eV": {"valence": -2.81, "conduction": 1.34}, "peaks_that_it_adds_in_that_gap": "none found", "bader_electrons_gained_by_the_electrode": 1.53, "bader_charges": {"H301": 0.63, "O289": -1.29}, "their_changes_from_the_clean_stack": {"O289": -0.12}, "spin_on_the_near_atoms_muB": 0.0, "shift_of_the_oxide's_bands_eV_by_distance_from_that_interface": {"5 Å": -0.04, "8 Å": -0.07, "11 Å": -0.06, "15 Å": -0.05, "18 Å": -0.05}}, "PBEsol": {"oxide_edges_nearest_the_defect_in_the_clean_stack_eV": {"valence": -2.41, "conduction": 1.18}, "those_edges_as_the_layer_of_defects_shifts_them_eV": {"valence": -2.47, "conduction": 1.12}, "peaks_that_it_adds_in_that_gap": "none found", "bader_electrons_gained_by_the_electrode": 1.44, "bader_charges": {"H301": 0.62, "O289": -1.24}, "their_changes_from_the_clean_stack": {"O289": -0.13}, "spin_on_the_near_atoms_muB": 0.0, "shift_of_the_oxide's_bands_eV_by_distance_from_that_interface": {"5 Å": -0.04, "8 Å": -0.07, "11 Å": -0.05, "15 Å": -0.05, "18 Å": -0.05}}}, "run_times": ["search of the defect's forms with the learned potential PET-MAD (300 atoms): 432 s on 16 vCPUs (AMD EPYC).", "relaxation with r²SCAN, 6 runs (300 atoms): 106 to 719 s each on 16 vCPUs (AMD EPYC, AMD EPYC 9R45, Intel Xeon).", "single point with r²SCAN, 4 runs (300 atoms): 220 to 2,258 s each on 32 vCPUs (AMD EPYC, Intel Xeon).", "relaxations with a learned potential, and not DFT (300 atoms): 13 s on one shared H100.", "single point with HSE06 (300 atoms): 459 s on one H200.", "run in the DFT code that needed a larger machine (300 atoms): 7,668 s on 60 vCPUs (Intel Xeon).", "single point with HSE06 (300 atoms): 449 s on one H100.", "single point with LAK, 2 runs (300 atoms): 577 to 1,924 s each on 32 vCPUs (AMD EPYC, Intel Xeon).", "single point with PBEsol, 2 runs (300 atoms): 418 to 1,120 s each on 32 vCPUs (AMD EPYC, Intel Xeon)."]}